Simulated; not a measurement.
{"formula": "AlO(OH)", "space_group": "Pmn2_1", "property": "the elastic constants, and the bulk, shear and Young's moduli", "method": {"name": "small strains, starting from the crystal as relaxed in optB88-vdW", "program": "VASP 6.6.1", "run_in": "optB88-vdW", "as_run": ["VASP strained the relaxed crystal, in optB88-vdW."], "in_general": "The cell is strained slightly along each independent direction, its atoms are relaxed, and the elastic constants are read from the stresses, in the ground state's own method and magnetic order. The moduli are Hill's means for a dense polycrystal at 0 K. They say how a perfect crystal gives at first, and nothing of when it yields or breaks. Our DFT code, VASP or ABINIT gives the forces and stresses, and our own scripts fit the constants to them. Outside our DFT code they also relax the atoms, and they correct VASP's stress for its cutoff."}, "notes": ["VASP strained the relaxed crystal, in optB88-vdW."], "values": {"bulk_modulus_in_GPa": 164, "shear_modulus_in_GPa": 138, "Young's_modulus_in_GPa": 323}, "structure": {"cell": {"a": 2.854, "b": 4.253, "c": 4.752}, "sites": [["Al", "2a", 0, 0.2238, 0], ["O", "2a", 0, 0.0011, 0.3415], ["O", "2a", 0, 0.5009, 0.6449], ["H", "2a", 0, 0.3055, 0.5165]], "relaxed_in": "optB88-vdW", "starting_structure": "a measured one from the Crystallography Open Database"}, "notes_on_the_results": {"notes": ["Elastic constants in GPa (atoms relaxed under strains of about 1%, x along a and y in the plane of a and b): C₁₁ = 407, C₁₂ = 71.1, C₁₃ = 96.7, C₂₂ = 328, C₂₃ = 42.9, C₃₃ = 335, C₄₄ = 161, C₅₅ = 125, C₆₆ = 123.", "A polycrystal, by Hill's mean: bulk modulus 164 GPa, shear modulus 138 GPa, Young's modulus 323 GPa, Poisson's ratio 0.17."]}, "run_times": {"this_calculation": ["The learned potential PET-OMat, finite-difference Hessian to precondition DFT's relaxation, 7 runs (8 atoms): 11 to 12 s each on 4 vCPUs (AMD EPYC), summing to 78 s.", "VASP, optB88-vdW relaxation in a fixed cell for the elastic constants, 7 runs (8 atoms, 320 k-points): from 51 s to 77 s (both of those: 3 steps) on 16 vCPUs, summing to 7.4 min.", "Together these used 2.1 vCPU-hours."]}}